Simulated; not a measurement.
{"formula": "Lu2Si2O7", "space_group": "C2/m", "property": "core-level binding energy in X-ray photoemission", "of": {"line": "Lu 4d5/2"}, "method": {"name": "HSE06 without the valence electrons' spin–orbit coupling, with a core electron taken out of one atom in a supercell of 55 atoms, and the valence electrons relaxed (ΔSCF)", "program": "dft", "known_error": "In our tests without moments, this calculation in HSE06 put 15 measured lines of elements past Ti too low by 0.4 to 2.8 eV, so only differences between one element's crystals should be set against measurements."}, "notes": ["The hole leaves the supercell charged. The DFT code adds 0.75 eV for its periodic images, with the electrons' permittivity of 3.0 to 3.2 that it gives in r²SCAN.", "Counted from the valence band's top, an energy tells as much of that top as of the atom's charge, and a spectrum that is counted from the Fermi level would lie higher.", "The energies are the calculation's own, with no measured line to set their scale. In the supercell, the DFT code's search for a lower state of the electrons was off. Satellites, vibrations and surfaces are left out.", "The remaining notes are on the crystal's structure and ground state.", "The gap in r²SCAN is typically 20 to 30% too narrow, by our tests."], "values": {"binding_energy_from_the_valence_band_top_eV": 187.99, "counted_from": "the valence band's top"}, "structure": {"cell": {"a": 6.758, "b": 8.831, "c": 4.727, "beta": 102.09}, "sites": [["Lu", "4g", 0, 0.3076, 0], ["Si", "4i", 0.22, 0, 0.4113], ["O", "2c", 0, 0, 0.5], ["O", "4i", 0.3846, 0, 0.7153], ["O", "8j", 0.2362, 0.1515, 0.2197]], "relaxed_in": "r²SCAN", "starting_structure": "a measured one from the Crystallography Open Database"}, "ground_state": {"method": "r²SCAN", "program": "dft", "energy_above_hull_meV_per_atom": 0, "magnetic_order": "none"}, "notes_on_the_results": {"notes": ["The same calculation in plain r²SCAN gives 189.45 eV. Part of that difference is the core's own, and alike in all of the element's crystals."]}, "run_times": {"this_property": ["HSE06 single point (11 atoms, 30 k-points): 11 s on 16 vCPUs (AMD EPYC).", "r²SCAN DFPT permittivity and Born charges with their ground state (11 atoms, 75 k-points, 75-point k-mesh for the density and further k-points of its own for the field's response): 10 s on 16 vCPUs (AMD EPYC).", "pydefect, image-charge correction: 2 s on 4 vCPUs (Intel Xeon).", "HSE06 ΔSCF core-level binding energy from a ground state and a spin-polarised core-hole run (55 atoms, 6 k-points): 16 min on 16 vCPUs (AMD EPYC).", "r²SCAN single point (11 atoms, 30 k-points): 7 s on 4 vCPUs (AMD EPYC).", "r²SCAN ΔSCF core-level binding energy from a ground state and a spin-polarised core-hole run (55 atoms, 6 k-points): 59 s on 16 vCPUs (AMD EPYC).", "Together these used 4.5 vCPU-hours."]}}